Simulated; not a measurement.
{"formula": "GaAl7O12", "space_group": "R-3", "property": "Seebeck coefficient against doping and temperature", "of": {"carriers": "electrons"}, "method": {"name": "Boltzmann equation at a constant relaxation time, on HSE06's bands with spin–orbit coupling, as our own script fitted them to its levels and r²SCAN's", "program": "The DFT code and BoltzTraP2 26.3.1"}, "notes": ["BoltzTraP2 interpolated the bands from 108 k-points that symmetry leaves distinct, and misses further points near the edges by about 2 meV.", "Each mass is that of one parabolic band with as many electrons and the same conductivity or Seebeck coefficient.", "The values without an axis are for grains of all orientations side by side.", "While one sign of carrier conducts, the coefficient depends on how the relaxation time changes with energy, and not on its length. The second set of values has scattering in proportion to the density of states, which in doped crystals missed measurements by more, nearly always falling short, and sometimes had the wrong sign.", "The highest power factor is sought among the dopings of 10¹⁷ to 10²¹ per cm³ that give the coefficient the carriers' own sign, and leave the Fermi level within 0.5 eV of the gap.", "Doping only moves the Fermi level in the static crystal's bands, which is crude at 10²¹ per cm³. Phonon drag and polarons are left out, and whether the crystal can be so doped or so heated isn't calculated.", "The remaining notes are on the crystal's structure and ground state.", "The gap in r²SCAN is typically 20 to 30% too narrow, by our tests."], "caution": "Some of these results are doubtful; see the notes after them.", "values": {"net_doping_per_cm3": [1e+18, 1e+19, 1e+20, 1e+21], "seebeck_coefficient_microvolt_per_K": {"300 K": [-377, -189, -56, null], "600 K": [-467, -273, -106, null], "900 K": [-520, -324, -145, null]}, "seebeck_coefficient_with_scattering_by_density_of_states_microvolt_per_K": {"300 K": [-328, -148, -34, null], "600 K": [-418, -226, -70, null], "900 K": [-470, -275, -102, null]}, "seebeck_coefficient_by_axis_microvolt_per_K": {"a": {"300 K": [-378, -190, -56, null], "600 K": [-467, -273, -106, null], "900 K": [-521, -324, -145, null]}, "c": {"300 K": [-376, -189, -56, null], "600 K": [-467, -272, -105, null], "900 K": [-520, -324, -144, null]}}, "conductivity_over_relaxation_time_1e18_per_ohm_m_s": {"300 K": [0.068, 0.68, 6.4, null], "600 K": [0.066, 0.66, 6.3, null], "900 K": [0.064, 0.64, 6.2, null]}, "conductivity_over_relaxation_time_by_axis_1e18_per_ohm_m_s": {"a": {"300 K": [0.07, 0.7, 6.6, null], "600 K": [0.068, 0.68, 6.5, null], "900 K": [0.066, 0.66, 6.3, null]}, "c": {"300 K": [0.065, 0.65, 6.1, null], "600 K": [0.063, 0.63, 6.0, null], "900 K": [0.061, 0.61, 5.8, null]}}, "fermi_level_above_the_conduction_band_bottom_eV": {"300 K": [-0.05, 0.02, 0.19, null], "600 K": [-0.15, -0.02, 0.17, null], "900 K": [-0.27, -0.09, 0.15, null]}, "conductivity_mass_in_electron_masses": {"300 K": [0.41, 0.41, 0.44, null], "600 K": [0.42, 0.43, 0.45, null], "900 K": [0.44, 0.44, 0.46, null]}, "seebeck_mass_in_electron_masses": {"300 K": [0.4, 0.41, 0.41, null], "600 K": [0.41, 0.41, 0.41, null], "900 K": [0.41, 0.41, 0.42, null]}, "highest_power_factor_over_relaxation_time_1e10_W_per_m_K2_s": {"300 K": 2.6, "600 K": 7.3, "900 K": 13}, "doping_at_that_power_factor_per_cm3": {"300 K": 2e+19, "600 K": 6e+19, "900 K": 1e+20}, "seebeck_coefficient_at_that_power_factor_microvolt_per_K": {"300 K": -130, "600 K": -136, "900 K": -137}, "gap_of_these_bands_eV": 7.4}, "structure": {"cell": {"a": 9.575, "c": 13.056}, "sites": [["Ga", "6c", 0, 0, 0.1435], ["Al", "6c", 0, 0, 0.3511], ["Al", "18f", 0.0017, 0.5011, 0.1475], ["Al", "18f", 0.0024, 0.5004, 0.3514], ["O", "18f", 0.0005, 0.347, 0.7513], ["O", "18f", 0.0025, 0.1565, 0.2523], ["O", "18f", 0.0138, 0.179, 0.5833], ["O", "18f", 0.0139, 0.8276, 0.0815]], "relaxed_in": "r²SCAN", "starting_structure": "an ordered model of a disordered alloy, made by putting other elements into a structure from the Materials Project or the Crystallography Open Database and relaxing it with the learned potential PET-OMat"}, "ground_state": {"method": "r²SCAN", "program": "dft", "energy_above_hull_meV_per_atom": 8, "magnetic_order": "none"}, "notes_on_the_results": {"notes": ["The bands are r²SCAN's, corrected by a fit to HSE06's own levels at 36 k-points. Near the edges the fit misses a point that is left out of it by about 3 meV, on average.", "The bands have a gap of 7.40 eV, against a gap of 6.36 eV in r²SCAN with spin–orbit coupling.", "Within 0.3 eV of their bottom, the conduction bands have minima at Γ (one valley).", "A null Seebeck coefficient at one doping is where the Fermi level would lie over 0.5 eV beyond the gap, which wasn't calculated."], "on_the_method": {"known_error": "In our only tests with gaps over 1 eV in r²SCAN, on three oxides and TiCoSb, whose gaps reach 2.2 eV, it fell short of all 14 measured coefficients, typically by a third."}}, "run_times": {"this_property": ["r²SCAN+SOC single point with band energies, 5 runs (40 atoms, 32 k-points): from 16 s (bands at 6 k-points) to 77 s (bands at 66 k-points) on 16 vCPUs (AMD EPYC), summing to 3.0 min.", "Gaussian-process model of a hybrid's correction to the bands, 3 runs: 1 to 2 s each on 4 vCPUs (AMD EPYC), summing to 5 s.", "HSE06+SOC single point with band energies, 5 runs (40 atoms, 3×3×3 k-mesh, bands at 6 k-points, light settings): 2.9 to 3.9 min each on 16 vCPUs (AMD EPYC), summing to 16 min.", "BoltzTraP2, band interpolation and Boltzmann transport (40 atoms, 21 bands, 108 irreducible k-points): 6 s on 4 vCPUs (AMD EPYC).", "BoltzTraP2, band interpolation and search for valleys (40 atoms, 21 bands, 108 irreducible k-points): 2 s on 4 vCPUs (AMD EPYC).", "Together these used 5.2 vCPU-hours."]}}